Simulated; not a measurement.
{"formula": "Ca3Ga2O6", "space_group": "I4/mmm", "property": "Bader charges", "method": {"name": "r²SCAN, with Bader's analysis of the density", "program": "our DFT code", "known_error": "In our tests on over 100 crystals, our DFT code's and VASP's mean charges of an element differed by 0.01 e in the median, and by about 0.3 e at most, in perchlorates, where our DFT code's match a calculation with all the electrons."}, "notes": ["A Bader charge is not an oxidation state: in a salt it's usually smaller, and in an alloy it also counts how the atoms share the space.", "Our own script averages the atoms' charges, and gives any maximum of the density on a bond between two like atoms of a non-metal or metalloid to those atoms.", "The remaining notes are on the crystal's structure and ground state.", "The gap in r²SCAN is typically 20 to 30% too narrow, by our tests."], "values": {"mean_charges_e": {"Ca": 1.59, "Ga": 1.93, "O": -1.44}, "mean_basin_volumes_Å3": {"Ca": 11.8, "Ga": 7.8, "O": 13.9}}, "structure": {"cell": {"a": 3.766, "c": 18.958}, "sites": [["Ca", "2a", 0, 0, 0], ["Ca", "4e", 0, 0, 0.1821], ["Ga", "4e", 0, 0, 0.3977], ["O", "4e", 0, 0, 0.2999], ["O", "8g", 0, 0.5, 0.0818]], "relaxed_in": "r²SCAN", "starting_structure": "a calculated one from the Open Quantum Materials Database"}, "ground_state": {"method": "r²SCAN", "program": "our DFT code", "energy_above_hull_meV_per_atom": 68, "magnetic_order": "none"}, "run_times": {"this_property": ["Our DFT code, r²SCAN single point with Bader charges (11 atoms, 288 k-points): 10 s on 4 vCPUs (AMD EPYC)."]}}